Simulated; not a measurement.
{"formula": "Bi3SbO7", "space_group": "P-1", "property": "effective masses", "method": {"name": "r²SCAN without spin–orbit coupling or phonons, as the bare bands' conductivity masses, averaged over each edge's carriers at 300 K", "program": "The DFT code and BoltzTraP2 26.3.1"}, "notes": ["A carrier's mass is the harmonic mean over directions.", "The distance to the next band is the least at one k-point, among the states within 0.1 eV of the edge.", "Spin–orbit coupling on its heavy atoms can change the masses markedly.", "Coordinates of k are in the reciprocal axes of the conventional cell.", "The remaining notes are on the crystal's structure and ground state.", "With spin–orbit coupling a gap in r²SCAN is usually too narrow, so it needn't be nearer the real one than the gap without."], "caution": "Some of these results are doubtful; see the notes after them.", "values": {"electron_mass_mₑ": 0.86, "electron_masses_by_direction_mₑ": {"at 10° from c": 0.56, "at 17° from b": 0.93, "at 11° from the normal to the bc plane": 1.6}, "electron_density_of_states_mass_mₑ": 1.4, "effective_density_of_conduction_states_at_300_K_per_cm3": 4.2e+19, "conduction_bottom_at": "near k = (0.28, 0.37, −0.02)", "distance_to_the_next_conduction_band_eV": 0.37, "hole_mass_mₑ": 3.4, "hole_masses_by_direction_mₑ": {"at 5° from the normal to the bc plane": 2.5, "at 4° from [01−1]": 3.3, "at 5° from [011]": 5.2}, "hole_density_of_states_mass_mₑ": 5.5, "effective_density_of_valence_states_at_300_K_per_cm3": 3.3e+20, "valence_top_at": "near k = (−0.13, 0.22, 0.28)", "distance_to_the_next_valence_band_eV": 0.08}, "structure": {"cell": {"a": 6.643, "b": 7.032, "c": 7.62, "alpha": 73.5, "beta": 89.24, "gamma": 75.84}, "sites": [["Bi", "2i", 0.2611, 0.543, 0.3678], ["Bi", "2i", 0.2647, 0.4962, 0.8777], ["Bi", "2i", 0.4883, 0.009, 0.2557], ["Sb", "1a", 0, 0, 0], ["Sb", "1b", 0, 0, 0.5], ["O", "2i", 0.0942, 0.9279, 0.2687], ["O", "2i", 0.1118, 0.7026, 0.6189], ["O", "2i", 0.1141, 0.7017, 0.0355], ["O", "2i", 0.2738, 0.0576, 0.524], ["O", "2i", 0.2741, 0.0499, 0.9424], ["O", "2i", 0.4703, 0.3775, 0.1839], ["O", "2i", 0.4722, 0.3381, 0.6371]], "relaxed_in": "r²SCAN", "starting_structure": "a measured one from the Crystallography Open Database"}, "ground_state": {"method": "r²SCAN", "program": "dft", "energy_above_hull_meV_per_atom": 0, "magnetic_order": "none"}, "notes_on_the_results": {"notes": ["The remaining notes are on the crystal's structure and ground state.", "Without spin–orbit coupling, a wide gap in r²SCAN of an oxide of Bi is typically within about 10% of the measured edge of absorption."], "on_the_method": {"known_error": "We have no test on bands as narrow as its holes', whose masses depend strongly on the functional, and whose real carriers often hop as small polarons."}}, "run_times": {"this_property": ["r²SCAN single point with band energies, 5 runs (22 atoms, 36 k-points): from 15 s (bands at 91 k-points) to 29 s (bands at 320 k-points) on 16 vCPUs (AMD EPYC), summing to 1.9 min.", "r²SCAN single point with band energies (22 atoms, 36 k-points, bands at 2 k-points): 16 s on 4 vCPUs (AMD EPYC).", "BoltzTraP2, band interpolation and Boltzmann transport (22 atoms, 5 bands, 590 irreducible k-points): 7 s on 4 vCPUs (AMD EPYC).", "Together these used 33 vCPU-minutes."]}}